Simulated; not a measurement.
{"formula": "C16H14Br2N2O2", "space_group": "P2_1/c", "property": "spin–orbit splittings at the band edges", "method": {"name": "r²SCAN with spin–orbit coupling", "program": "dft", "known_error": "In our tests on 11 semiconductors with no atom heavier than tellurium, r²SCAN's split-off energies were typically 5% under the measured ones (in Carrier and Wei, arXiv:cond-mat/0403409), while its gaps are usually too narrow, and its spin splittings have had only one test against measurement (Sakano et al., arXiv:1205.3005)."}, "notes": ["The bands, and so the gap, were made self-consistent with spin–orbit coupling, with no atom moved.", "The crystal has an inversion, which with time reversal keeps every level twofold, so no band's spins are split.", "Coordinates of k are in the reciprocal axes of the conventional cell.", "The remaining notes are on the crystal's structure and ground state.", "In a crystal of molecules, the gap in r²SCAN+rVV10 was typically 35 to 45% narrower than by G₀W₀ in our tests."], "values": {"r²SCAN_gap_without_the_coupling_eV": 3.69, "r²SCAN_gap_with_the_coupling_eV": 3.69, "valence_top_at": "zone-boundary point k = (0.5, 0, 0)", "conduction_bottom_at": "zone-boundary point k = (0.5, 0, 0)", "valence_spin_splitting_meV": 0, "valence_spin_splitting_coefficient_α_eV_Å": 0, "conduction_spin_splitting_meV": 0, "conduction_spin_splitting_coefficient_α_eV_Å": 0}, "structure": {"cell": {"a": 16.346, "b": 4.755, "c": 9.57, "beta": 96.44}, "sites": [["C", "4e", 0.0298, 0.1045, 0.0373], ["C", "4e", 0.0849, 0.5296, 0.6564], ["C", "4e", 0.1979, 0.6428, 0.9239], ["C", "4e", 0.2044, 0.0766, 0.329], ["C", "4e", 0.2646, 0.7116, 0.0208], ["C", "4e", 0.2776, 0.2299, 0.3348], ["C", "4e", 0.3373, 0.5609, 0.0225], ["C", "4e", 0.3443, 0.1626, 0.4315], ["H", "4e", 0.0021, 0.7822, 0.4208], ["H", "4e", 0.0686, 0.1981, 0.9634], ["H", "4e", 0.1356, 0.1436, 0.6966], ["H", "4e", 0.1414, 0.7606, 0.9208], ["H", "4e", 0.2602, 0.616, 0.5934], ["H", "4e", 0.2824, 0.0976, 0.7623], ["H", "4e", 0.401, 0.2814, 0.4345], ["O", "4e", 0.0816, 0.718, 0.1842], ["N", "4e", 0.1396, 0.1506, 0.2263], ["Br", "4e", 0.4287, 0.6667, 0.1526]], "relaxed_in": "r²SCAN+rVV10", "starting_structure": "a measured one from the Crystallography Open Database"}, "ground_state": {"method": "r²SCAN+rVV10", "program": "dft", "energy_above_hull_meV_per_atom": 246, "magnetic_order": "none"}, "notes_on_the_results": {"notes": ["Without the coupling, neither edge is a threefold level that lies clear of the other bands, so no split-off energy is given.", "The remaining notes are on the crystal's structure and ground state.", "Its volume ends 7% smaller than in the measured structure from which it began. The calculation leaves out thermal and zero-point expansion."]}, "run_times": {"this_property": ["r²SCAN single point, 2 runs (72 atoms): 11 s (16 k-points) and 24 s (60 k-points) on 16 vCPUs (Intel Xeon).", "r²SCAN single point with band energies, 2 runs (72 atoms, 16 k-points): 17 s (bands at 5 k-points) and 23 s (bands at 41 k-points) on 16 vCPUs.", "r²SCAN+SOC single point with band energies (72 atoms, 16 k-points, with a search for the band edges over many further k-points): 34 s on 16 vCPUs (AMD EPYC).", "Together these used 29 vCPU-minutes."]}}